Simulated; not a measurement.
{"formula": "Ca4Te2SeS", "space_group": "P2/m", "property": "phonon spectrum", "method": {"name": "harmonic phonons by finite displacements in r²SCAN+rVV10", "program": "The DFT code for the forces and phonopy 4.13 for the interpolation, with our own scripts for the force constants and sums", "known_error": "In our tests of r²SCAN on insulators without moments, the highest optical frequency at Γ, without any longitudinal shift, was typically 1.3% from the measured one (91 crystals) and the entropy at 298 K 1.2% (62), with nine in ten within about 6 and 4%, but one soft polar mode was 30% too low."}, "notes": ["The force constants are from frozen waves at 8 distinct wavevectors, on a superlattice that is at least 8 Å across.", "The LO–TO splitting is from Born charges and ε∞ found by perturbation theory with r²SCAN.", "The optical frequencies at Γ are without the shift of the longitudinal modes.", "On a superlattice under 10 Å across the displacements may be off by 5% or more, since it has few of the long waves on which they rest.", "The sums over the modes are given whether or not the crystal survives to each temperature, and leave out anharmonicity and thermal expansion.", "An instability between the calculated wavevectors could be missed, as could a weak one to a uniform strain.", "The Debye temperature is that of a Debye spectrum with the same mean frequency, and can lie far from the usual one, which rests on the sound waves.", "The dispersion's lines are in the reciprocal axes of the conventional cell, and run from Γ up to the wave that doubles the primitive cell. A point with * is interpolated, which is least sure for the lowest branches, and can make a real mode imaginary. At ζ = 0 the longitudinal modes have their shift for that direction. On a superlattice under 10 Å across, a low mode with * can be off by half or more, as one was in our test of HfVGe.", "Wavevectors q are in the reciprocal axes of the conventional cell.", "The values leave out spin–orbit coupling.", "The remaining notes are on the crystal's structure and ground state.", "The gap in r²SCAN+rVV10 is typically 20 to 30% too narrow, by our tests.", "With spin–orbit coupling a gap in r²SCAN+rVV10 is usually too narrow, so it needn't be nearer the real one than the gap without."], "structure": {"cell": {"a": 7.418, "b": 4.283, "c": 7.459, "beta": 109.35}, "sites": [["Ca", "2m", 0.2477, 0, 0.7303], ["Ca", "2n", 0.2614, 0.5, 0.272], ["Te", "1a", 0, 0, 0], ["Te", "1e", 0.5, 0.5, 0], ["Se", "1f", 0, 0.5, 0.5], ["S", "1g", 0.5, 0, 0.5]], "relaxed_in": "r²SCAN+rVV10", "starting_structure": "a calculated one from the Alexandria database"}, "values": {"has_imaginary_modes": false, "highest_frequency_cm-1": 273, "optical_frequencies_at_gamma_cm-1": [72, 72, 96, 112, 114, 128, 135, 140, 142, 158, 162, 163, 163, 185, 188, 188, 196, 201, 202, 242, 252], "highest_longitudinal_frequency_at_gamma_cm-1": 273, "frequencies_at_zone_boundary_cm-1": {"q = (1/2, 0, 1/2)": [55, 56, 58, 59, 79, 83, 112, 124, 131, 135, 140, 147, 155, 163, 182, 185, 187, 188, 192, 194, 196, 216, 231, 242], "q = (0, 0, 1/2)": [62, 62, 76, 82, 83, 89, 92, 100, 111, 121, 144, 155, 159, 160, 176, 178, 180, 186, 186, 192, 215, 216, 251, 273], "q = (1/2, 0, 0)": [62, 66, 69, 72, 91, 93, 94, 111, 115, 120, 131, 155, 155, 163, 175, 179, 179, 185, 186, 196, 212, 216, 249, 273], "q = (1/2, 1/2, 1/2)": [71, 71, 73, 73, 95, 97, 116, 121, 128, 139, 143, 155, 162, 162, 163, 174, 191, 191, 196, 197, 197, 208, 240, 253], "q = (1/2, 1/2, 0)": [74, 77, 91, 93, 99, 102, 108, 118, 120, 144, 156, 160, 162, 174, 178, 181, 183, 186, 190, 196, 206, 209, 224, 225], "q = (0, 1/2, 1/2)": [76, 83, 83, 89, 96, 98, 110, 124, 129, 136, 159, 159, 163, 173, 179, 182, 185, 188, 189, 199, 202, 207, 215, 229], "q = (0, 1/2, 0)": [78, 80, 88, 90, 90, 94, 116, 126, 138, 143, 150, 156, 164, 170, 174, 185, 190, 192, 196, 196, 198, 200, 212, 240]}, "dispersion_cm-1": {"(ζ, 0, 0)": {"ζ = 0": [0, 0, 0, 72, 72, 96, 112, 115, 128, 135, 140, 142, 158, 162, 163, 172, 185, 188, 192, 196, 201, 242, 252, 268], "ζ = 1/8*": [19, 19, 27, 73, 75, 96, 110, 115, 126, 129, 141, 145, 159, 164, 165, 170, 185, 188, 192, 196, 201, 241, 250, 269], "ζ = 1/4*": [36, 37, 53, 73, 81, 95, 104, 117, 120, 122, 137, 150, 160, 165, 168, 171, 183, 187, 191, 195, 202, 235, 249, 271], "ζ = 3/8*": [52, 54, 73, 76, 80, 96, 98, 114, 117, 119, 133, 154, 158, 163, 172, 176, 181, 185, 188, 195, 206, 225, 249, 272], "ζ = 1/2": [62, 66, 69, 72, 91, 93, 94, 111, 115, 120, 131, 155, 155, 163, 175, 179, 179, 185, 186, 196, 212, 216, 249, 273]}, "(0, ζ, 0)": {"ζ = 0": [0, 0, 0, 72, 72, 96, 112, 114, 128, 137, 140, 142, 158, 162, 163, 163, 186, 188, 196, 201, 202, 242, 252, 264], "ζ = 1/8*": [26, 33, 46, 75, 80, 95, 111, 114, 124, 140, 142, 147, 158, 161, 165, 170, 185, 189, 196, 200, 201, 234, 245, 263], "ζ = 1/4*": [49, 62, 80, 83, 91, 93, 110, 114, 121, 142, 148, 158, 162, 164, 171, 177, 182, 195, 195, 196, 200, 215, 229, 258], "ζ = 3/8*": [67, 83, 88, 89, 92, 92, 110, 124, 129, 141, 156, 156, 159, 171, 178, 181, 189, 193, 196, 197, 199, 204, 209, 248], "ζ = 1/2": [78, 80, 88, 90, 90, 94, 116, 126, 138, 143, 150, 156, 164, 170, 174, 185, 190, 192, 196, 196, 198, 200, 212, 240]}, "(0, 0, ζ)": {"ζ = 0": [0, 0, 0, 72, 72, 96, 112, 115, 129, 135, 140, 142, 162, 163, 163, 164, 185, 188, 191, 196, 202, 242, 252, 273], "ζ = 1/8*": [18, 19, 27, 72, 75, 96, 109, 112, 128, 130, 143, 144, 162, 163, 164, 166, 185, 188, 191, 195, 202, 240, 251, 273], "ζ = 1/4*": [36, 37, 53, 73, 83, 96, 101, 103, 125, 126, 145, 150, 159, 161, 168, 171, 183, 187, 191, 193, 204, 235, 250, 273], "ζ = 3/8*": [53, 53, 75, 76, 88, 90, 93, 98, 119, 122, 145, 154, 159, 160, 172, 176, 181, 186, 189, 192, 208, 226, 250, 273], "ζ = 1/2": [62, 62, 76, 82, 83, 89, 92, 100, 111, 121, 144, 155, 159, 160, 176, 178, 180, 186, 186, 192, 215, 216, 251, 273]}}, "density_of_states": {"bin_width_cm-1": 20, "percent_of_modes": [0, 1, 2, 10, 13, 7, 9, 11, 14, 19, 7, 4, 4, 1]}, "mean_frequency_cm-1": 150, "mean_frequency_by_element_cm-1": {"Ca": 171, "Te": 100, "Se": 126, "S": 187}, "debye_temperature_of_the_mean_frequency_K": 287, "widest_gap_cm-1": 0, "zero_point_energy_meV_per_atom": 27.8, "vibrational_free_energy_meV_per_atom": {"50 K": 27, "100 K": 23, "200 K": 3, "298 K": -29, "600 K": -170, "1000 K": -417}, "vibrational_entropy_J_per_K_mol_atoms": {"50 K": 3.7, "100 K": 12.4, "200 K": 26.4, "298 K": 35.6, "600 K": 52.6, "1000 K": 65.3}, "isochoric_heat_capacity_J_per_K_mol_atoms": {"50 K": 7.9, "100 K": 17.0, "200 K": 22.5, "298 K": 23.8, "600 K": 24.6, "1000 K": 24.8}, "isochoric_specific_heat_at_298_K_J_per_g_K": 0.361, "mean_on_site_force_constant_N_per_m": {"Ca": 74, "Te": 88, "Se": 81, "S": 69}, "rms_displacement_along_one_axis_at_298_K_Å": {"Ca": 0.1, "Te": 0.093, "Se": 0.092, "S": 0.096}, "rms_displacement_along_one_axis_at_0_K_Å": {"Ca": 0.053, "Te": 0.039, "Se": 0.043, "S": 0.055}, "rms_displacement_by_axis_at_298_K_Å": {"Ca": {"a": 0.101, "b": 0.1, "c": 0.1}, "Te": {"a": 0.094, "b": 0.094, "c": 0.092}, "Se": {"a": 0.092, "b": 0.091, "c": 0.093}, "S": {"a": 0.096, "b": 0.096, "c": 0.096}}}, "ground_state": {"method": "r²SCAN+rVV10", "program": "dft", "energy_above_hull_meV_per_atom": 40, "magnetic_order": "none"}, "notes_on_the_results": {"notes": ["The zone's boundary is listed only where a wave doubles the cell. The softest mode there has 50% of its kinetic energy on Te, 25% on Ca and 25% on Se. Te moves furthest.", "The spectrum has no gap wider than 6 cm⁻¹."]}, "run_times": {"this_property": ["r²SCAN+rVV10 single point (8 atoms, 128 k-points): 13 s on 4 vCPUs (AMD EPYC).", "r²SCAN+rVV10 single point, 76 runs: from 7 s (8 atoms, 128 k-points) to 20 s (16 atoms, 64 k-points) on 16 vCPUs, summing to 17 min.", "r²SCAN DFPT permittivity and Born charges with their ground state (8 atoms, 80 k-points, further k-points of its own for the field's response): 26 s on 16 vCPUs (AMD EPYC).", "phonopy, phonon spectrum and thermal properties from given force constants (8 atoms): 2 s on 4 vCPUs (AMD EPYC).", "phonopy, phonon density of states from given force constants (8 atoms): 1 s on 4 vCPUs (AMD EPYC).", "phonopy, phonon dispersion from given force constants (8 atoms): 1 s on 4 vCPUs (AMD EPYC).", "Together these used 4.7 vCPU-hours."]}}